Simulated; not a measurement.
{"series": "ZrI4* + H* → ZrI3* + HI*, on the clean faces of conductors", "what_changes": "the face", "about": "These values are gathered from the members' own records, and the series may have further members that aren't given here. A pair of members is compared in the methods that have both. The methods disagree on it if two put it in opposite orders, each by more than any stated margin, and it's otherwise too close to tell if one is within that margin. Signs are counted likewise. A percentage is null where the mean size is within the margin. Agreement between methods doesn't show that they're right.", "quantities": [{"quantity": "the reaction's energy, in eV", "methods_and_checks": ["Plane-wave PAW DFT. rev-vdW-DF2 made the structures and vibrations, from starts that learned potentials proposed, and r²SCAN+rVV10, optB88-vdW and RPBE are single points on those structures. optB88-vdW is close kin to rev-vdW-DF2, so their agreement shows little, and RPBE has no dispersion, so it binds large fragments too weakly. A star marks what is adsorbed. Each fragment is alone in its cell on a clean face, where a film that grows is crowded and rough. Energies are electronic, with no zero-point energy unless they say so. Against 9 binding energies of H, O and small molecules on Ru, Rh and Ir, derived from measurements, the mean absolute error was 0.33 eV (29% of the mean size) in rev-vdW-DF2, 0.49 (43%) in r²SCAN+rVV10, 0.33 (29%) in optB88-vdW and 0.29 (25%) in RPBE. In rev-vdW-DF2, all of them were too strong. RPBE's error is mostly that of NH₃ and two alkanes, which it binds too weakly or not at all. In rev-vdW-DF2, 7 differences between them of over 0.2 eV (0.61 on average) were 25% off, and 100% had the right sign. So rev-vdW-DF2 missed our pass mark (0.2 eV and 25%, with differences under 50% off and 85% right in sign). Trends between faces are barely tested. No measured case had a halogen, a precursor or a large ligand, or was on Mo or a compound. In all 26 whole reactions that were checked against tabulated enthalpies (of metal halides, carbonyls and RuO₄), all four methods put the way from the gaseous precursor to the film too far uphill, by a mean 1.6 to 1.9 eV a molecule (47% to 57% of the mean size). Their spread doesn't show this error, and how it's shared among the steps is unknown."], "members": [{"member": "D0₂₃-ZrAl₃(110)", "rev-vdW-DF2": 1.95, "r²SCAN+rVV10": 2.13, "optB88-vdW": 1.97, "RPBE": 1.67}, {"member": "ZrSi₂(021)", "rev-vdW-DF2": 1.02, "r²SCAN+rVV10": 1.27, "optB88-vdW": 1.13, "RPBE": 1.21}], "agreement": {"margin": 0.05, "all methods but RPBE": {"on_each_member's_sign": {"agree": 2, "disagree": 0}, "on_each_pair's_order": {"agree": 1, "disagree": 0}}, "all methods": {"on_each_member's_sign": {"agree": 2, "disagree": 0}, "on_each_pair's_order": {"agree": 1, "disagree": 0}}, "r²SCAN+rVV10 against rev-vdW-DF2": {"on_each_member's_sign": {"agree": 2, "disagree": 0}, "on_each_pair's_order": {"agree": 1, "disagree": 0}, "mean_difference": 0.215, "mean_absolute_difference_as_percent_of_the_mean_size": 14.5, "mean_absolute_difference_in_changes_between_members_as_percent_of_their_mean_size": 7.5}, "optB88-vdW against rev-vdW-DF2": {"on_each_member's_sign": {"agree": 2, "disagree": 0}, "on_each_pair's_order": {"agree": 1, "disagree": 0}, "mean_difference": 0.065, "mean_absolute_difference_as_percent_of_the_mean_size": 4.4, "mean_absolute_difference_in_changes_between_members_as_percent_of_their_mean_size": 9.7}, "RPBE against rev-vdW-DF2": {"on_each_member's_sign": {"agree": 2, "disagree": 0}, "on_each_pair's_order": {"agree": 1, "disagree": 0}, "mean_difference": -0.045, "mean_absolute_difference_as_percent_of_the_mean_size": 15.8, "mean_absolute_difference_in_changes_between_members_as_percent_of_their_mean_size": 50.5}}}, {"quantity": "the barrier, as the rise from the reactants to the highest of them, the top and the products, in eV", "methods_and_checks": ["Plane-wave PAW DFT. rev-vdW-DF2 made the structures and vibrations, from starts that learned potentials proposed, and r²SCAN+rVV10, optB88-vdW and RPBE are single points on those structures. optB88-vdW is close kin to rev-vdW-DF2, so their agreement shows little, and RPBE has no dispersion, so it binds large fragments too weakly. A star marks what is adsorbed. Each fragment is alone in its cell on a clean face, where a film that grows is crowded and rough. Energies are electronic, with no zero-point energy unless they say so. Against 15 barriers of small molecules on Ru, Rh, Ir and NiAl, derived from measurements (three are those of functionals that match molecular beams, one of them RPBE), the mean absolute error was 0.41 eV (46% of the mean size) in rev-vdW-DF2, 0.50 (55%) in r²SCAN+rVV10, 0.35 (39%) in optB88-vdW and 0.16 (18%) in RPBE. On average rev-vdW-DF2 put the 7 from the gas 0.56 eV (77%) too low, the 5 splittings on the surface 0.29 eV (31%) too low and the 3 recombinations 0.28 eV (22%) too high. In rev-vdW-DF2, 29 differences between them of over 0.2 eV (0.87 on average) were 58% off, and 86% had the right sign. So rev-vdW-DF2 missed our pass mark (0.2 eV and 25%, with differences under 50% off and 85% right in sign). RPBE met it. Trends between faces are barely tested. No measured case had a halogen, a precursor or a large ligand, or was on Mo or a silicide. In all 26 whole reactions that were checked against tabulated enthalpies (of metal halides, carbonyls and RuO₄), all four methods put the way from the gaseous precursor to the film too far uphill, by a mean 1.6 to 1.9 eV a molecule (47% to 57% of the mean size). Their spread doesn't show this error, and how it's shared among the steps is unknown."], "members": [{"member": "D0₂₃-ZrAl₃(110)", "rev-vdW-DF2": 2.19, "r²SCAN+rVV10": 2.36, "optB88-vdW": 2.23, "RPBE": 2.15}, {"member": "ZrSi₂(021)", "note": "The saddle's mode hardly changes the reacting Zr–I or I–H distance, so it's mainly another motion, such as a turn, a slide or an approach to the slab.", "rev-vdW-DF2": 1.87, "r²SCAN+rVV10": 1.99, "optB88-vdW": 1.88, "RPBE": 1.76}], "agreement": {"margin": 0.05, "all methods but RPBE": {"on_each_member's_sign": {"agree": 2, "disagree": 0}, "on_each_pair's_order": {"agree": 1, "disagree": 0}}, "all methods": {"on_each_member's_sign": {"agree": 2, "disagree": 0}, "on_each_pair's_order": {"agree": 1, "disagree": 0}}, "r²SCAN+rVV10 against rev-vdW-DF2": {"on_each_member's_sign": {"agree": 2, "disagree": 0}, "on_each_pair's_order": {"agree": 1, "disagree": 0}, "mean_difference": 0.145, "mean_absolute_difference_as_percent_of_the_mean_size": 7.1, "mean_absolute_difference_in_changes_between_members_as_percent_of_their_mean_size": 15.6}, "optB88-vdW against rev-vdW-DF2": {"on_each_member's_sign": {"agree": 2, "disagree": 0}, "on_each_pair's_order": {"agree": 1, "disagree": 0}, "mean_difference": 0.025, "mean_absolute_difference_as_percent_of_the_mean_size": 1.2, "mean_absolute_difference_in_changes_between_members_as_percent_of_their_mean_size": 9.4}, "RPBE against rev-vdW-DF2": {"on_each_member's_sign": {"agree": 2, "disagree": 0}, "on_each_pair's_order": {"agree": 1, "disagree": 0}, "mean_difference": -0.075, "mean_absolute_difference_as_percent_of_the_mean_size": 3.7, "mean_absolute_difference_in_changes_between_members_as_percent_of_their_mean_size": 21.9}}}]}